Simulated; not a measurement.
{"material": "CaAu₅ on BAs(110)", "family": "metallic compounds on III–V and II–VI semiconductors", "design": {"semiconductor": "BAs", "face": "(110)", "contact": "CaAu5"}, "name": "CaAu₅ on BAs(110)", "semiconductor": "BAs", "semiconductor_face": "(110)", "contact": "CaAu5", "contact_structure": "relaxed from COD 1510549", "contact_space_group": "F-43m", "spin": "none, so any magnetic order is left out", "terminating_element": null, "segregated_element": null, "method": "Periodic cells of alternating semiconductor and contact, each with two interfaces and its own orientation of the contact, which takes the strain. The learned potential PET-MAD chose each cell's endings and arrangement. Our DFT code then relaxed all but the semiconductor's middle in r²SCAN (PAW, 480 eV). A barrier joins r²SCAN's Fermi level to the bulk's HSE06 band edges through the electrostatic potential in that middle, with spin–orbit coupling in the valence edge. It and the interface energy are means of the cell's two interfaces. The interface energy is against the bulk semiconductor and the strained contact, whose strain energy is the learned potential's, at the chemical potentials given, which are in the middle of any range that is left free, and against the pure element for any added atoms. That with no reservoir has each cell at the potentials that favour it least, of those that the two crystals allow. A relaxation has settled once its forces are under 0.12 eV/Å and the next step promises under 0.03 eV, or once they are under 0.35 eV/Å and two steps have gained under 0.03 eV.", "check_against_measurements": {"summary": "This method failed its comparison with measurements on such contacts. Against 47 published barriers of cleanly laid contacts on III–V crystals, nearly all pure metals and two on an antimony-covered face, it was 0.30 eV off (root mean square), and 0.19 eV too low on average. The difference between two contacts on one crystal was 0.22 eV off, which is worse than the 0.17 eV of predicting none, though the difference between two semiconductors under one metal did beat that. These compounds, the ordered alloys and interface energies are unchecked. So these values are this method's, and aren't known to be a real contact's.", "properties": {}}, "notes": ["arsenic's chemical potential is against its layers as r²SCAN relaxed them, which lie much further apart than in grey arsenic", "every interface is clean and at 0 K; the search lets the outer 3 to 4 Å of each crystal mix, which for a reactive metal can take up most or all of the contact, as that may be only 11 Å thick", "the search is short and can miss the lowest arrangement, and the barriers have no image lowering or band bending", "the k-mesh is shifted to leave out the zone's centre, so states at a band's very edge aren't sampled; a negative barrier means that the Fermi level lies in the band, and its size is rough", "VASP supplied the band edges' small steps from the k-mesh to the true extrema, and the spin–orbit shift"], "caution": "Some of these results are doubtful; see the notes after them.", "electron_barrier_eV": 1.45, "hole_barrier_eV": 0.31, "hse06_band_gap_eV": 1.76, "interface_energy_J_per_m2": 0.66, "interface_energy_with_no_reservoir_J_per_m2": 1.1, "values_are": "means over the cells", "cells_without_a_result": 0, "barrier_standard_error_eV": 0.1, "barrier_standard_error_is": "from the 0.14 eV by which such a contact's cells usually scatter", "chemical_potentials_against_the_elements_eV": {"B": -0.1, "As": -0.1, "Ca": -1.34, "Au": -0.27}, "cells": [{"contact_face": "(110)", "contact_strains_percent": [6.3, 6.3], "area_angstrom2": 48.6, "formula": "As37Au26B33Ca7", "electron_barrier_eV": 1.43, "hole_barrier_eV": 0.33, "interface_energy_J_per_m2": 0.64, "k_mesh": [4, 4, 1], "largest_force_eV_per_angstrom": 0.066, "relaxation_settled": true, "thickest_mixed_layer_angstrom": 0.6, "contact_atoms": 33, "contact_atoms_over_3.6_angstrom_from_the_semiconductors": 19, "structure_from_the_learned_potential": {"lattice_angstrom": [[3.384, 4.786, 0.0], [-6.769, 4.786, 0.0], [-0.472, 3.98, 34.887]], "species": ["Au", "Ca", "Au", "Au", "Au", "Au", "Au", "Ca", "Au", "Ca", "As", "As", "As", "B", "Au", "As", "B", "As", "B", "B", "As", "B", "As", "B", "As", "B", "As", "B", "As", "B", "As", "B", "As", "B", "As", "B", "As", "B", "As", "B", "As", "B", "As", "B", "As", "B", "As", "B", "As", "B", "As", "B", "As", "B", "As", "B", "As", "B", "As", "B", "As", "B", "As", "B", "As", "As", "B", "As", "B", "As", "B", "As", "B", "As", "B", "B", "As", "As", "B", "As", "Ca", "Au", "As", "Au", "Au", "Au", "Au", "Au", "Ca", "Au", "Au", "Ca", "Au", "Au", "Au", "Au", "Au", "Ca", "Au", "Au", "Au", "Au", "Au"], "cartesian_positions_angstrom": [[-1.592, 3.543, -13.341], [-1.8, 7.364, -13.312], [-0.052, 0.754, -13.21], [1.96, 3.066, -13.15], [0.653, 6.36, -11.692], [-4.406, 5.349, -11.737], [-1.811, 5.231, -11.114], [0.12, 2.696, -10.826], [-3.598, 8.888, -10.623], [-4.289, 3.221, -9.585], [-0.117, 4.78, -8.75], [-5.035, 6.253, -8.614], [-1.526, 1.438, -8.562], [-6.663, 4.872, -8.562], [-2.457, 5.689, -8.376], [-3.374, 8.438, -6.843], [1.707, 2.437, -6.787], [-3.366, 3.56, -6.793], [-1.743, 7.189, -6.769], [-1.685, 2.376, -6.712], [-0.002, 3.56, -6.645], [-3.396, 4.765, -5.084], [-1.714, 5.987, -5.094], [0.016, 0.015, -5.087], [-5.061, 5.997, -5.098], [-0.007, 4.815, -5.043], [-1.682, 1.181, -5.057], [-1.692, 7.18, -3.384], [-3.384, 3.59, -3.384], [-5.077, 7.18, -3.384], [-3.384, 8.376, -3.384], [-1.692, 2.393, -3.384], [0.0, 3.59, -3.384], [-3.384, 4.786, -1.692], [-1.692, 5.983, -1.692], [-6.769, 4.786, -1.692], [-5.077, 5.983, -1.692], [0.0, 4.786, -1.692], [-1.692, 1.197, -1.692], [-1.692, 7.18, 0.0], [-3.384, 3.59, 0.0], [1.692, 2.393, 0.0], [-3.384, 8.376, 0.0], [-1.692, 2.393, 0.0], [0.0, 3.59, 0.0], [-3.384, 4.786, 1.692], [-1.692, 5.983, 1.692], [0.0, 0.0, 1.692], [-5.077, 5.983, 1.692], [0.0, 4.786, 1.692], [1.692, 5.983, 1.692], [-1.692, 7.18, 3.384], [-3.384, 3.59, 3.384], [-5.077, 7.18, 3.384], [-3.384, 8.376, 3.384], [-1.692, 2.393, 3.384], [0.0, 3.59, 3.384], [-3.382, 4.784, 5.078], [-1.694, 5.986, 5.068], [-0.006, 0.0, 5.085], [-5.076, 5.981, 5.078], [-0.002, 4.784, 5.071], [-1.696, 1.199, 5.084], [-1.7, 7.195, 6.742], [0.001, 3.587, 6.757], [-3.385, 3.588, 6.776], [1.68, 2.383, 6.775], [-3.395, 8.374, 6.784], [-1.686, 2.382, 6.795], [-1.689, 5.984, 8.406], [-0.006, 4.787, 8.423], [-5.098, 5.998, 8.471], [-3.405, 4.827, 8.441], [1.689, 5.977, 8.515], [-3.394, 9.534, 8.523], [-1.629, 7.164, 10.083], [-3.406, 3.642, 10.147], [-0.051, 3.7, 10.137], [-1.686, 2.48, 10.147], [-3.355, 8.238, 10.18], [-5.402, 6.361, 11.488], [-0.985, 5.666, 11.57], [-1.814, 1.787, 12.128], [2.664, 4.314, 12.403], [-3.284, 4.544, 12.52], [-0.476, 3.349, 13.721], [-3.742, 6.882, 14.069], [-5.478, 4.474, 14.359], [-0.534, 6.581, 14.346], [1.849, 4.502, 14.987], [-2.809, 4.549, 15.227], [-5.535, 6.459, 16.652], [-0.37, 4.525, 16.634], [-1.983, 2.192, 16.627], [-2.429, 7.592, 16.673], [-2.91, 4.624, 17.918], [2.224, 4.589, 17.736], [-0.412, 6.456, 19.09], [-5.486, 4.531, 19.149], [-3.78, 6.968, 19.182], [-0.619, 3.028, 19.167], [2.075, 4.6, 20.414], [-3.133, 4.523, 20.657]]}, "structure_relaxed_in_r2scan": {"lattice_angstrom": [[3.384, 4.786, 0.0], [-6.769, 4.786, 0.0], [-0.499, 4.001, 34.862]], "species": ["Au", "Ca", "Au", "Au", "Au", "Au", "Au", "Ca", "Au", "Ca", "As", "As", "As", "B", "Au", "As", "B", "As", "B", "B", "As", "B", "As", "B", "As", "B", "As", "B", "As", "B", "As", "B", "As", "B", "As", "B", "As", "B", "As", "B", "As", "B", "As", "B", "As", "B", "As", "B", "As", "B", "As", "B", "As", "B", "As", "B", "As", "B", "As", "B", "As", "B", "As", "B", "As", "As", "B", "As", "B", "As", "B", "As", "B", "As", "B", "B", "As", "As", "B", "As", "Ca", "Au", "As", "Au", "Au", "Au", "Au", "Au", "Ca", "Au", "Au", "Ca", "Au", "Au", "Au", "Au", "Au", "Ca", "Au", "Au", "Au", "Au", "Au"], "cartesian_positions_angstrom": [[-1.547, 3.578, -13.338], [-1.812, 7.353, -13.304], [0.006, 0.669, -13.236], [1.974, 3.029, -13.186], [0.629, 6.482, -11.701], [-4.362, 5.358, -11.752], [-1.772, 5.217, -11.096], [0.128, 2.66, -10.842], [-3.582, 8.922, -10.634], [-4.328, 3.266, -9.548], [-0.14, 4.74, -8.738], [-5.015, 6.284, -8.6], [-1.555, 1.443, -8.576], [-6.673, 4.882, -8.578], [-2.436, 5.681, -8.398], [-3.379, 8.454, -6.818], [1.715, 2.45, -6.765], [-3.367, 3.553, -6.79], [-1.754, 7.19, -6.768], [-1.697, 2.36, -6.702], [-0.014, 3.542, -6.626], [-3.395, 4.767, -5.075], [-1.719, 5.982, -5.084], [0.016, 0.022, -5.076], [-5.056, 5.994, -5.09], [-0.018, 4.819, -5.036], [-1.688, 1.178, -5.051], [-1.692, 7.18, -3.384], [-3.384, 3.59, -3.384], [-5.077, 7.18, -3.384], [-3.384, 8.376, -3.384], [-1.692, 2.393, -3.384], [0.0, 3.59, -3.384], [-3.384, 4.786, -1.692], [-1.692, 5.983, -1.692], [-6.769, 4.786, -1.692], [-5.077, 5.983, -1.692], [0.0, 4.786, -1.692], [-1.692, 1.197, -1.692], [-1.692, 7.18, 0.0], [-3.384, 3.59, 0.0], [1.692, 2.393, 0.0], [-3.384, 8.376, 0.0], [-1.692, 2.393, 0.0], [0.0, 3.59, 0.0], [-3.384, 4.786, 1.692], [-1.692, 5.983, 1.692], [0.0, 0.0, 1.692], [-5.077, 5.983, 1.692], [0.0, 4.786, 1.692], [1.692, 5.983, 1.692], [-1.692, 7.18, 3.384], [-3.384, 3.59, 3.384], [-5.077, 7.18, 3.384], [-3.384, 8.376, 3.384], [-1.692, 2.393, 3.384], [0.0, 3.59, 3.384], [-3.383, 4.782, 5.079], [-1.694, 5.984, 5.061], [-0.009, 0.005, 5.081], [-5.077, 5.975, 5.078], [-0.005, 4.786, 5.06], [-1.699, 1.199, 5.079], [-1.709, 7.193, 6.735], [0.0, 3.584, 6.731], [-3.389, 3.583, 6.775], [1.68, 2.392, 6.769], [-3.395, 8.375, 6.768], [-1.686, 2.381, 6.79], [-1.696, 5.971, 8.384], [-0.008, 4.787, 8.387], [-5.092, 6.022, 8.488], [-3.411, 4.819, 8.446], [1.694, 5.968, 8.504], [-3.385, 9.527, 8.53], [-1.614, 7.114, 10.089], [-3.41, 3.638, 10.167], [-0.063, 3.694, 10.088], [-1.689, 2.471, 10.152], [-3.359, 8.182, 10.17], [-5.425, 6.406, 11.553], [-0.928, 5.64, 11.582], [-1.75, 1.788, 12.14], [2.693, 4.287, 12.428], [-3.307, 4.542, 12.516], [-0.447, 3.408, 13.67], [-3.682, 6.872, 14.123], [-5.442, 4.46, 14.374], [-0.481, 6.603, 14.347], [1.833, 4.47, 14.978], [-2.735, 4.559, 15.22], [-5.531, 6.477, 16.63], [-0.341, 4.513, 16.67], [-1.966, 2.19, 16.637], [-2.474, 7.582, 16.682], [-2.898, 4.65, 17.917], [2.27, 4.598, 17.705], [-0.425, 6.481, 19.085], [-5.48, 4.534, 19.109], [-3.782, 6.974, 19.193], [-0.694, 3.042, 19.147], [2.084, 4.602, 20.379], [-3.174, 4.547, 20.679]]}}, {"contact_face": "(110)", "contact_strains_percent": [6.3, 6.3], "area_angstrom2": 48.6, "formula": "As39Au27B35Ca7", "electron_barrier_eV": 1.47, "hole_barrier_eV": 0.29, "interface_energy_J_per_m2": 0.67, "rough_electron_barriers_at_the_semiconductors_upper_and_lower_faces_from_the_field_in_its_middle_eV": [1.28, 1.67], "k_mesh": [4, 4, 1], "largest_force_eV_per_angstrom": 0.116, "relaxation_settled": true, "thickest_mixed_layer_angstrom": 0.0, "contact_atoms": 34, "contact_atoms_over_3.6_angstrom_from_the_semiconductors": 22, "structure_from_the_learned_potential": {"lattice_angstrom": [[3.384, 4.786, 0.0], [-6.769, 4.786, 0.0], [-1.932, 0.391, 36.206]], "species": ["Ca", "Au", "Au", "Au", "Au", "Au", "Au", "Au", "Ca", "Ca", "As", "As", "B", "As", "As", "B", "As", "B", "B", "As", "B", "As", "As", "B", "As", "B", "B", "As", "B", "As", "B", "As", "B", "As", "B", "As", "B", "As", "B", "As", "B", "As", "B", "As", "B", "As", "B", "As", "B", "As", "B", "As", "B", "As", "B", "As", "B", "As", "B", "As", "B", "As", "B", "As", "B", "As", "B", "As", "B", "As", "B", "As", "As", "B", "As", "As", "B", "B", "B", "As", "B", "As", "As", "As", "Au", "Ca", "Au", "Au", "Au", "Au", "Au", "Ca", "Au", "Au", "Au", "Au", "Au", "Au", "Ca", "Au", "Au", "Au", "Au", "Au", "Ca", "Au", "Au", "Au"], "cartesian_positions_angstrom": [[0.43, 2.26, -14.592], [0.524, 6.342, -14.429], [-3.217, 6.565, -14.479], [-4.914, 4.186, -14.396], [2.862, 4.19, -12.854], [-2.652, 4.035, -12.774], [0.051, 4.597, -12.509], [-4.956, 5.728, -11.874], [-1.975, 6.69, -11.608], [-1.365, 1.787, -11.251], [-3.603, 3.756, -10.348], [-3.762, 8.592, -10.22], [-5.092, 6.982, -10.146], [0.411, 3.838, -10.138], [-1.681, 6.018, -8.57], [-3.347, 4.774, -8.529], [-5.077, 5.929, -8.426], [3.321, 4.826, -8.405], [0.044, 4.87, -8.378], [-1.682, 1.327, -8.389], [-1.685, 7.157, -6.822], [-3.383, 3.588, -6.806], [-3.392, 8.342, -6.778], [1.681, 2.38, -6.755], [0.014, 3.606, -6.746], [-1.681, 2.438, -6.712], [-3.386, 4.784, -5.094], [-1.691, 5.99, -5.094], [-0.002, -0.007, -5.083], [-5.079, 5.977, -5.069], [0.01, 4.802, -5.064], [-1.685, 1.211, -5.06], [-1.692, 7.18, -3.384], [-3.384, 3.59, -3.384], [-5.077, 7.18, -3.384], [-3.384, 8.376, -3.384], [-1.692, 2.393, -3.384], [0.0, 3.59, -3.384], [-3.384, 4.786, -1.692], [-1.692, 5.983, -1.692], [-6.769, 4.786, -1.692], [-5.077, 5.983, -1.692], [0.0, 4.786, -1.692], [-1.692, 1.197, -1.692], [-1.692, 7.18, 0.0], [-3.384, 3.59, 0.0], [1.692, 2.393, 0.0], [-3.384, 8.376, 0.0], [-1.692, 2.393, 0.0], [0.0, 3.59, 0.0], [-3.384, 4.786, 1.692], [-1.692, 5.983, 1.692], [0.0, 0.0, 1.692], [-5.077, 5.983, 1.692], [0.0, 4.786, 1.692], [1.692, 5.983, 1.692], [-1.692, 7.18, 3.384], [-3.384, 3.59, 3.384], [-5.077, 7.18, 3.384], [-3.384, 8.376, 3.384], [-1.692, 2.393, 3.384], [0.0, 3.59, 3.384], [-3.378, 4.787, 5.077], [-1.689, 5.986, 5.064], [-0.007, 0.003, 5.071], [-5.08, 5.983, 5.074], [-0.004, 4.779, 5.088], [-1.697, 1.198, 5.092], [-1.693, 7.206, 6.727], [-3.395, 8.369, 6.75], [1.677, 2.414, 6.75], [-3.367, 3.581, 6.77], [-0.015, 3.579, 6.793], [-1.689, 2.35, 6.826], [-1.676, 6.022, 8.395], [-5.102, 5.971, 8.399], [-3.39, 9.543, 8.436], [-3.388, 4.852, 8.407], [-0.018, 4.802, 8.462], [1.702, 5.979, 8.586], [-1.532, 7.139, 10.104], [-3.138, 8.408, 10.188], [-3.505, 3.838, 10.171], [-0.437, 3.882, 10.264], [1.523, 2.288, 10.652], [-1.901, 2.06, 11.84], [-1.302, 5.895, 11.857], [-6.533, 4.987, 12.231], [-3.824, 4.639, 12.546], [0.896, 3.922, 12.698], [-1.584, 4.425, 14.275], [-3.288, 7.439, 14.171], [-0.152, 6.992, 14.433], [0.175, 1.755, 14.388], [1.027, 4.629, 15.294], [-4.306, 4.754, 15.21], [-5.056, 7.067, 16.798], [-3.319, 9.428, 16.712], [-1.528, 2.767, 16.875], [-1.64, 6.149, 16.748], [-4.138, 4.664, 17.938], [0.918, 4.684, 18.021], [-0.066, 7.041, 19.189], [-1.699, 4.706, 19.305], [-3.288, 7.584, 19.25], [0.3, 1.316, 19.269], [0.73, 4.671, 20.689], [-4.124, 4.535, 20.744]]}, "structure_relaxed_in_r2scan": {"lattice_angstrom": [[3.384, 4.786, 0.0], [-6.769, 4.786, 0.0], [-1.93, 0.377, 36.141]], "species": ["Ca", "Au", "Au", "Au", "Au", "Au", "Au", "Au", "Ca", "Ca", "As", "As", "B", "As", "As", "B", "As", "B", "B", "As", "B", "As", "As", "B", "As", "B", "B", "As", "B", "As", "B", "As", "B", "As", "B", "As", "B", "As", "B", "As", "B", "As", "B", "As", "B", "As", "B", "As", "B", "As", "B", "As", "B", "As", "B", "As", "B", "As", "B", "As", "B", "As", "B", "As", "B", "As", "B", "As", "B", "As", "B", "As", "As", "B", "As", "As", "B", "B", "B", "As", "B", "As", "As", "As", "Au", "Ca", "Au", "Au", "Au", "Au", "Au", "Ca", "Au", "Au", "Au", "Au", "Au", "Au", "Ca", "Au", "Au", "Au", "Au", "Au", "Ca", "Au", "Au", "Au"], "cartesian_positions_angstrom": [[0.391, 2.29, -14.59], [0.589, 6.321, -14.422], [-3.301, 6.593, -14.467], [-4.946, 4.24, -14.422], [2.86, 4.171, -12.825], [-2.734, 3.957, -12.71], [0.002, 4.544, -12.544], [-5.001, 5.828, -11.968], [-2.013, 6.669, -11.598], [-1.317, 1.815, -11.212], [-3.63, 3.655, -10.289], [-3.759, 8.593, -10.211], [-5.094, 6.977, -10.169], [0.456, 3.878, -10.14], [-1.655, 5.986, -8.552], [-3.354, 4.763, -8.527], [-5.078, 5.928, -8.429], [3.329, 4.826, -8.391], [0.071, 4.86, -8.356], [-1.677, 1.331, -8.38], [-1.681, 7.153, -6.813], [-3.384, 3.587, -6.783], [-3.38, 8.342, -6.774], [1.686, 2.383, -6.754], [0.018, 3.602, -6.73], [-1.679, 2.448, -6.698], [-3.388, 4.79, -5.088], [-1.689, 5.982, -5.088], [0.0, -0.008, -5.081], [-5.076, 5.976, -5.071], [0.012, 4.804, -5.061], [-1.684, 1.204, -5.057], [-1.692, 7.18, -3.384], [-3.384, 3.59, -3.384], [-5.077, 7.18, -3.384], [-3.384, 8.376, -3.384], [-1.692, 2.393, -3.384], [0.0, 3.59, -3.384], [-3.384, 4.786, -1.692], [-1.692, 5.983, -1.692], [-6.769, 4.786, -1.692], [-5.077, 5.983, -1.692], [0.0, 4.786, -1.692], [-1.692, 1.197, -1.692], [-1.692, 7.18, 0.0], [-3.384, 3.59, 0.0], [1.692, 2.393, 0.0], [-3.384, 8.376, 0.0], [-1.692, 2.393, 0.0], [0.0, 3.59, 0.0], [-3.384, 4.786, 1.692], [-1.692, 5.983, 1.692], [0.0, 0.0, 1.692], [-5.077, 5.983, 1.692], [0.0, 4.786, 1.692], [1.692, 5.983, 1.692], [-1.692, 7.18, 3.384], [-3.384, 3.59, 3.384], [-5.077, 7.18, 3.384], [-3.384, 8.376, 3.384], [-1.692, 2.393, 3.384], [0.0, 3.59, 3.384], [-3.366, 4.786, 5.076], [-1.676, 5.986, 5.064], [0.002, 0.004, 5.071], [-5.068, 5.975, 5.068], [0.004, 4.78, 5.082], [-1.688, 1.192, 5.089], [-1.669, 7.208, 6.728], [-3.373, 8.369, 6.741], [1.697, 2.41, 6.745], [-3.345, 3.586, 6.767], [0.004, 3.572, 6.776], [-1.674, 2.351, 6.817], [-1.643, 6.023, 8.398], [-5.062, 5.963, 8.385], [-3.358, 9.54, 8.444], [-3.35, 4.859, 8.404], [0.004, 4.782, 8.473], [1.734, 5.966, 8.573], [-1.498, 7.153, 10.107], [-3.118, 8.382, 10.172], [-3.439, 3.838, 10.176], [-0.488, 3.701, 10.192], [1.567, 2.232, 10.636], [-1.972, 2.112, 11.973], [-1.36, 5.971, 11.902], [-6.614, 4.973, 12.2], [-3.876, 4.669, 12.537], [0.778, 3.872, 12.642], [-1.641, 4.486, 14.307], [-3.331, 7.479, 14.142], [-0.242, 7.023, 14.491], [0.13, 1.716, 14.389], [1.066, 4.627, 15.203], [-4.35, 4.806, 15.198], [-5.106, 7.102, 16.788], [-3.348, 9.458, 16.736], [-1.544, 2.769, 16.838], [-1.678, 6.133, 16.747], [-4.159, 4.709, 17.932], [0.878, 4.728, 17.968], [-0.104, 7.083, 19.125], [-1.721, 4.74, 19.259], [-3.31, 7.578, 19.264], [0.318, 1.274, 19.24], [0.691, 4.684, 20.647], [-4.068, 4.537, 20.798]]}}], "notes_on_the_results": {"notes": ["in cells 1 and 2 the two interfaces together are rich in the semiconductor's anions, as the search could choose among a face's endings and add atoms; a real contact with fewer to draw on could have another barrier", "at hole barriers under 0.23 eV the Fermi level is inside r²SCAN's own valence band, whose holes may hold the barrier up", "the search could add or remove atoms at the chemical potentials given, as if from a reservoir, and the interface energy includes what that gained; had the two crystals been their only source, with pure elements left over, the same cells would give 1.10 J/m², or less if those elements reacted in turn"]}, "run_times": ["structure search with the learned potential PET-MAD, 2 runs (103 to 108 atoms): 413 to 417 s each on 16 vCPUs (Intel Xeon).", "r²SCAN relaxation in our DFT code, 2 runs (103 to 108 atoms): 60 to 130 s each on 16 vCPUs (AMD EPYC).", "r²SCAN single point in our DFT code (103 atoms): 278 s on 16 vCPUs (AMD EPYC).", "r²SCAN single point in our DFT code (108 atoms): 206 s on 16 vCPUs (Intel Xeon)."]}